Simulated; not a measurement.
{"material": "amorphous Al₆₄Ti₁₆Hf₁₃La₇ oxide", "family": "amorphous high-κ oxides", "design": {"base": "Al", "second": "Hf", "second_percent": 13, "third": "Ti", "third_percent": 16, "fourth": "La", "fourth_percent": 7, "nitrogen": 0}, "nominal_atomic_percent": {"Al": 24.2, "Hf": 4.91, "La": 2.65, "O": 62.19, "Ti": 6.05}, "method": "One cell of this glass, which learned potentials quenched from the melt and DFT then relaxed. One cell's values scatter about the glass's. Springs kept the hot anions from pairing. So fast a quench leaves more disorder than a real glass has, and the composition may really crystallise or unmix. VASP then calculated the cells in r²SCAN+rVV10 at one k-point, without spin. A cell counts as relaxed if no force is over 0.15 eV/Å. A learned potential proposes how the ions follow a strain or a field, and directions in which it slides are pinned. That can leave one cell's modulus a fifth too high. The moduli are Voigt's averages, an upper bound. Neighbours are counted within 1.32 times the cation's usual distance to its three nearest anions, and their means are over the cations. The mean bond length averages each kind of bond's median. The formation energy is from the elements' crystals and molecules, whose runs had their own cutoff and k-meshes, with no correction. The electrons' responses are plain r²SCAN's. The spectrum is of independent electrons on a finer mesh, with the empty bands raised by HSE06's shift. Tauc's line is fitted where α is 30,000 to 200,000 per cm, and no gap is given where it ends well below the cells' lowest transitions. The index is at 633 nm, from ε∞ in a finite field, with that spectrum's dispersion.", "check_against_measurements": {"summary": "Against measurements on dense films and bulk glasses of oxides and oxynitrides, this method's mean error, and its root-mean-square error in a change, were: density 1% low and 5% (45 cases); Young's modulus 18% low and 21% (29 cases); index 1% high and 3% (34 cases); dielectric constant κ 3% low and 37% (76 cases); Tauc gap 13% low and 23% (31 cases, and 1 with no value). Over amorphous materials of all sorts, they were 1% high and 2% for 50 bond lengths, and 1% high and 13% for 53 coordination numbers. No formation energy or thermal conductivity was compared.", "properties": {"density": {"bar": "met", "least_change_taken_as_resolved": "12%"}, "Young's modulus": {"bar": "missed, with an error in a change of 21% (23% among films), against a bar of 11% and 64% for predicting no change", "least_change_taken_as_resolved": "26%"}, "refractive index": {"bar": "missed, with an error in a change of 4.1% among films, against a bar of 3.5% and 19% for predicting no change", "least_change_taken_as_resolved": "7%"}, "dielectric constant κ": {"bar": "missed, with an error in a change of 37% (45% among films), against a bar of 15% and 90% for predicting no change", "least_change_taken_as_resolved": "57%"}, "Tauc gap": {"bar": "missed, with an error in a change of 23%, against a bar of 9% and 39% for predicting no change", "least_change_taken_as_resolved": "26%"}, "mean bond length": {"bar": "missed, with an error in a change of 2.7% among films, against a bar of 2% and 22% for predicting no change", "least_change_taken_as_resolved": "4%"}, "mean coordination number": {"bar": "missed, with an error in a change of 13% (15% among films), against a bar of 10% and 69% for predicting no change", "least_change_taken_as_resolved": "17%"}}}, "atoms_in_the_cell": {"Al": 25, "Hf": 5, "La": 3, "O": 64, "Ti": 6}, "density_g_per_cm3": 4.606, "youngs_modulus_gpa": 145.796, "mean_coordination": 5.231, "mean_bond_length_angstrom": 1.971, "formation_energy_ev_per_atom": -3.352, "static_dielectric_constant": 12.282, "refractive_index": 1.886, "tauc_gap_ev": 4.428, "bulk_modulus_gpa": 122.943, "shear_modulus_gpa": 55.974, "electronic_dielectric_constant": 3.46, "hse06_gap_between_levels_at_gamma_ev": 4.359, "failures": [], "structure_from_the_learned_potential": {"cubic_cell_side_angstrom": 10.587, "positions_angstrom": {"Al": [[5.686, 6.35, 6.298], [6.107, 10.202, 1.765], [5.341, 4.404, 0.319], [9.024, 1.96, 3.656], [7.681, 1.927, 0.356], [9.166, 9.5, 3.151], [4.016, 4.307, 7.918], [3.547, 6.612, 9.826], [6.743, 8.406, 4.051], [5.066, 4.344, 3.204], [8.075, 3.979, 1.892], [2.593, 8.015, 6.008], [10.37, 4.06, 10.45], [8.27, 8.953, 6.893], [1.012, 3.268, 7.518], [10.365, 1.453, 9.197], [6.379, 1.7, 3.574], [4.906, 1.842, 9.523], [8.652, 1.513, 6.476], [7.129, 6.411, 1.334], [1.234, 7.926, 3.435], [9.51, 3.986, 5.833], [7.219, 0.164, 9.11], [3.272, 2.085, 5.304], [8.517, 6.781, 5.194]], "Hf": [[6.137, 2.792, 6.327], [10.557, 5.132, 2.967], [2.91, 5.226, 5.135], [0.201, 6.574, 8.031], [9.795, 7.365, 0.483]], "La": [[0.783, 0.218, 5.903], [5.075, 9.923, 6.962], [2.424, 2.63, 1.982]], "O": [[6.491, 4.78, 2.045], [0.322, 1.2, 0.408], [1.76, 6.959, 4.843], [7.345, 9.854, 2.982], [5.086, 0.779, 2.801], [9.186, 10.357, 6.43], [2.796, 8.502, 2.93], [6.106, 2.836, 10.387], [9.434, 5.388, 4.756], [0.745, 3.1, 9.308], [10.113, 2.059, 7.493], [2.409, 0.202, 1.915], [9.75, 9.154, 1.452], [3.529, 1.462, 10.554], [3.14, 9.656, 8.96], [8.794, 5.76, 1.698], [4.833, 1.327, 5.624], [4.645, 9.349, 1.158], [0.508, 6.935, 2.195], [0.318, 9.299, 3.883], [5.425, 0.272, 9.042], [10.124, 5.672, 9.763], [4.081, 4.895, 9.559], [8.627, 1.182, 9.554], [10.221, 8.135, 9.247], [4.837, 7.675, 9.183], [4.983, 8.962, 3.915], [7.387, 9.101, 8.454], [2.09, 2.138, 6.594], [7.069, 1.18, 7.364], [6.762, 6.582, 4.957], [9.934, 2.345, 5.156], [7.983, 3.473, 6.502], [1.408, 4.456, 4.082], [1.541, 9.269, 0.26], [9.837, 0.64, 2.885], [6.241, 7.469, 2.418], [6.955, 0.27, 0.399], [3.006, 9.63, 5.492], [4.72, 2.717, 8.0], [0.75, 4.194, 1.328], [4.027, 7.049, 6.283], [0.67, 0.058, 8.512], [2.499, 1.093, 4.111], [6.852, 8.976, 5.822], [8.758, 3.407, 0.335], [1.98, 6.861, 9.091], [2.486, 4.582, 7.106], [3.769, 6.721, 0.987], [9.194, 7.401, 6.734], [5.072, 4.68, 6.491], [9.317, 3.553, 3.016], [8.592, 8.013, 3.963], [6.1, 3.324, 4.242], [6.735, 6.513, 7.689], [1.275, 8.286, 7.129], [6.342, 5.801, 10.423], [7.479, 2.18, 2.196], [4.254, 5.916, 3.653], [7.657, 1.41, 4.76], [7.855, 7.655, 0.194], [3.659, 3.509, 4.331], [4.263, 3.869, 1.658], [10.57, 4.713, 7.058]], "Ti": [[3.311, 10.203, 0.18], [4.359, 7.484, 2.46], [0.531, 10.481, 1.526], [6.573, 7.336, 9.234], [3.56, 10.157, 3.565], [1.387, 9.09, 8.951]]}}, "structure_relaxed_by_dft": {"cubic_cell_side_angstrom": 10.591, "positions_angstrom": {"Al": [[5.691, 6.355, 6.293], [6.106, 10.204, 1.764], [5.345, 4.406, 0.322], [9.006, 1.956, 3.647], [7.686, 1.93, 0.361], [9.167, 9.504, 3.154], [4.015, 4.316, 7.917], [3.548, 6.619, 9.835], [6.744, 8.401, 4.05], [5.069, 4.353, 3.208], [8.072, 3.985, 1.903], [2.6, 8.02, 6.013], [10.367, 4.059, 10.452], [8.272, 8.954, 6.898], [1.013, 3.266, 7.52], [10.372, 1.444, 9.197], [6.363, 1.701, 3.592], [4.902, 1.848, 9.521], [8.655, 1.518, 6.473], [7.132, 6.419, 1.333], [1.229, 7.927, 3.44], [9.522, 3.987, 5.812], [7.219, 0.169, 9.116], [3.283, 2.089, 5.31], [8.52, 6.779, 5.188]], "Hf": [[6.147, 2.796, 6.336], [10.569, 5.13, 2.96], [2.907, 5.227, 5.14], [0.202, 6.569, 8.029], [9.8, 7.365, 0.48]], "La": [[0.779, 0.226, 5.908], [5.08, 9.913, 6.973], [2.426, 2.629, 1.998]], "O": [[6.491, 4.789, 2.047], [0.337, 1.205, 0.404], [1.774, 6.963, 4.842], [7.346, 9.861, 2.984], [5.079, 0.776, 2.805], [9.182, 10.357, 6.419], [2.793, 8.506, 2.938], [6.104, 2.835, 10.394], [9.449, 5.399, 4.749], [0.725, 3.099, 9.305], [10.127, 2.036, 7.486], [2.41, 0.199, 1.925], [9.763, 9.152, 1.461], [3.521, 1.46, 10.55], [3.156, 9.639, 8.966], [8.798, 5.766, 1.698], [4.852, 1.331, 5.612], [4.64, 9.362, 1.154], [0.509, 6.939, 2.193], [0.313, 9.298, 3.897], [5.42, 0.277, 9.043], [10.139, 5.675, 9.77], [4.083, 4.898, 9.563], [8.637, 1.179, 9.566], [10.233, 8.137, 9.249], [4.846, 7.668, 9.182], [4.983, 8.961, 3.902], [7.39, 9.109, 8.454], [2.101, 2.15, 6.598], [7.078, 1.18, 7.379], [6.765, 6.578, 4.946], [9.935, 2.338, 5.145], [7.999, 3.469, 6.496], [1.4, 4.446, 4.095], [1.549, 9.284, 0.257], [9.839, 0.641, 2.876], [6.24, 7.477, 2.417], [6.947, 0.278, 0.399], [3.01, 9.639, 5.495], [4.728, 2.727, 8.0], [0.741, 4.174, 1.332], [4.043, 7.07, 6.292], [0.692, 0.057, 8.524], [2.505, 1.099, 4.116], [6.85, 8.962, 5.828], [8.758, 3.413, 0.348], [1.985, 6.875, 9.095], [2.483, 4.605, 7.112], [3.767, 6.725, 0.991], [9.193, 7.401, 6.733], [5.066, 4.688, 6.486], [9.31, 3.561, 3.036], [8.592, 8.017, 3.964], [6.099, 3.336, 4.245], [6.739, 6.507, 7.69], [1.274, 8.285, 7.127], [6.34, 5.808, 10.43], [7.481, 2.176, 2.212], [4.255, 5.923, 3.66], [7.651, 1.416, 4.77], [7.86, 7.661, 0.192], [3.661, 3.515, 4.336], [4.265, 3.874, 1.662], [10.572, 4.705, 7.052]], "Ti": [[3.316, 10.208, 0.167], [4.355, 7.48, 2.475], [0.531, 10.484, 1.52], [6.583, 7.335, 9.236], [3.553, 10.165, 3.563], [1.394, 9.081, 8.954]]}}, "run_times": ["melt and quench on the learned potential PET-MAD-S 1.6 (with VASP's single points, to correct its pressure), 6 runs (98 to 103 atoms): 3,074 to 3,385 s each on 4 vCPUs (Intel Xeon).", "r²SCAN+rVV10 relaxation in VASP, 6 runs (98 to 103 atoms): 335 to 1,480 s each on 16 vCPUs (AMD EPYC).", "r²SCAN response to a field in VASP, 4 runs (98 to 103 atoms): 1,282 to 2,610 s each on 16 vCPUs (AMD EPYC).", "r²SCAN+rVV10 force constants in VASP, 4 runs (98 to 103 atoms): 525 to 989 s each on 16 vCPUs (AMD EPYC, Intel Xeon).", "r²SCAN+rVV10 elastic constants in VASP, 6 runs (98 to 103 atoms): 1,118 to 3,062 s each on 16 vCPUs (AMD EPYC, Intel Xeon).", "HSE06 levels in VASP, 4 runs (98 to 103 atoms): 150 to 390 s each on 16 vCPUs (AMD EPYC, Intel Xeon).", "r²SCAN optical spectrum in VASP, 4 runs (98 to 103 atoms): 483 to 1,212 s each on 16 vCPUs (AMD EPYC, Intel Xeon)."]}